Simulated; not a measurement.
{"formula": "PuClF2", "space_group": "Cmcm", "property": "effective masses", "method": {"name": "r²SCAN without spin–orbit coupling or phonons, as the bare bands' conductivity masses, averaged over each edge's carriers at 300 K", "program": "The DFT code and BoltzTraP2 26.3.1"}, "notes": ["A carrier's mass is the harmonic mean over directions.", "The distance to the next band is the least at one k-point, among the states within 0.1 eV of the edge.", "The masses are averaged over magnetic domains.", "A density-of-states mass is that of one band with both spins which would hold as many carriers.", "The moments are held in their order, which a real crystal may have lost at 300 K. Another order, even of nearly the same energy, can halve or double a heavy mass.", "Values are capped at 50 mₑ. A heavier mass is only rough, and the interpolation's noise can make it far too light.", "In reality an actinide's 5f bands are much changed by spin–orbit coupling and by correlation, which are left out, so the figures for any edge that is made of them are only a rough guide.", "Coordinates of k are in the reciprocal axes of the conventional cell.", "The remaining notes are on the crystal's structure and ground state.", "A partly filled 5f shell has several states in r²SCAN, and a calculation can end in one that is up to 0.1 eV per atom above the lowest, with another gap and another ranking of the magnetic orders.", "r²SCAN puts the filled 5f levels of plutonium too high and the empty ones too low, so the real gap may be much wider than r²SCAN's, as it was by 1.5 to 2 eV in our tests of three dioxides.", "r²SCAN can choose the wrong magnetic order, or give one to a crystal that really has none."], "caution": "Some of these results are doubtful; see the notes after them.", "structure": {"cell": {"a": 3.938, "b": 10.127, "c": 7.117}, "sites": [["Pu", "4c", 0, 0.2288, 0.25], ["Cl", "4c", 0, 0.9502, 0.25], ["F", "8f", 0, 0.3182, 0.5673]], "relaxed_in": "r²SCAN", "starting_structure": "a calculated one, made by putting other elements into a structure from the Materials Project or the Crystallography Open Database and relaxing it with the learned potential PET-OMat"}, "values": {"electron_mass_mₑ": 16, "electron_masses_by_direction_mₑ": {"along b": 9.2, "along a": 14, "along c": "over 50"}, "electron_density_of_states_mass_mₑ": 12, "effective_density_of_conduction_states_at_300_K_per_cm3": 1e+21, "conduction_bottom_at": "Γ", "distance_to_the_next_conduction_band_of_its_spin_eV": 0.0, "distance_to_the_conduction_bottom_of_the_other_spin_eV": 1.65, "hole_mass_mₑ": 27, "hole_masses_by_direction_mₑ": {"along b": 19, "along c": 25, "along a": "over 50"}, "hole_density_of_states_mass_mₑ": 15, "effective_density_of_valence_states_at_300_K_per_cm3": 1.5e+21, "valence_top_at": "zone-boundary point k = (0.5, 0.5, 0)", "distance_to_the_next_valence_band_of_its_spin_eV": 0.0, "distance_to_the_valence_top_of_the_other_spin_eV": 2.7}, "ground_state": {"method": "r²SCAN", "program": "dft", "energy_above_hull_meV_per_atom": 5, "magnetic_order": "ferromagnetic", "kind_of_order_is_decided_in_this_method": false}, "notes_on_the_results": {"notes": ["Electrons, whose edge lies at Γ: 9.18 mₑ along b, 14.2 along a and 88 along c, with a harmonic mean of 15.7. Their density-of-states mass, that of one band with both spins which would hold as many carriers as all their valleys do, is 12.1 mₑ. Two bands of one spin meet at the edge, to within 5 meV. The other spin's edge lies about 1.65 eV higher.", "Holes, whose edge lies at the zone-boundary point k = (0.5, 0.5, 0): 18.9 mₑ along b, 25.1 along c and 61 along a, with a harmonic mean of 27.5. Their density-of-states mass, that of one band with both spins which would hold as many carriers as all their valleys do, is 15.5 mₑ. At the edge's own wavevector, the next band of its spin lies 0.11 eV lower. Among the states within 0.1 eV of the edge, that vertical distance falls to zero. The other spin's edge lies about 2.70 eV lower.", "HSE06 puts the valence top at zone-boundary point k = (0, 1, 0), so the holes' masses may differ from these.", "The gap of these bands, 0.65 eV, is well under HSE06's, 3.38, so their edges may be other states than the real ones, or have other shapes.", "The remaining notes are on the crystal's structure and ground state.", "The ground state's moments on plutonium are the spins alone, without the orbital moments that spin–orbit coupling brings. The real moments on plutonium, and their order, may be quite different, or they may vanish.", "The magnetic order is undecided, since the lowest states are too close to rank with confidence.", "A distortion to a lower symmetry shifts atoms by up to 0.07 Å, which is averaged out in the structure that is given."], "on_the_method": {"known_error": "We have no test on magnets or on bands as narrow as its electrons' and holes', whose masses depend strongly on the functional, and whose real carriers often hop as small polarons."}}, "run_times": {"this_property": ["r²SCAN single point with band energies, 5 runs (8 atoms, 280 k-points, spin-polarised): from 40 s (bands at 2 k-points) to 72 s (bands at 320 k-points) on 16 vCPUs (Intel Xeon), summing to 5.0 min.", "BoltzTraP2, band interpolation and Boltzmann transport (8 atoms, 8 bands, 322 irreducible k-points): 6 s on 4 vCPUs (AMD EPYC).", "Together these used 80 vCPU-minutes."]}}